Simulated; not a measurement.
{"material": "amorphous SiO₂/largely crystalline HfO₂ with an oxide layer of 50% Dy and 50% Sn", "family": "dipole layers between amorphous silica and largely crystalline hafnia", "design": {"dopant": "Sn", "codopant": "Dy", "share": 50}, "added_cations_1e14_per_cm2": {"Dy": 3.63, "Sn": 3.63}, "method": "Learned potentials made this structure. NEP89 quenched the two films, and PET-MAD relaxed them, and then, with every mass set to 25 u, melted the middle of the stack at 5000 K, held it at 3200 K for 4.5 ps, cooled it to 1400 K in 9 ps and then to 100 K, and relaxed it. r²SCAN in our DFT code at 500 eV (PAW, Γ point, dipole correction) then relaxed it for up to 12 steps, towards 0.12 eV/Å. Atoms tagged 0 stayed where the potentials put them, and those tagged 2 moved as one body. The undoped stacks' and crystalline oxides' values were calculated beforehand in our DFT code, with the same PAW files. A threshold shift is the vacuum step of a blank, which is the same stack with a layer of HfO₂, less this stack's. The learned potential is poor for open 4f shells, so it melted Y in place of Dy, and only the DFT relaxation tells the two apart. There Dy is trivalent, with its 4f electrons held in the core, so their levels are left out of the gap.", "check_against_measurements": "This method missed its check: for six elements, differences between mean shifts were 0.32 V off, where 0.25 was allowed and predicting no change gives 0.44. That supports a large change's direction, and not its size. The other quantities are unchecked. Measured with Dy alone, in other stacks: about −0.25 V from a 1 nm cap, of which an unknown share reached the interface (Van Elshocht et al., Journal of Vacuum Science and Technology B 27, 209, 2009). No measured shift was compared for Sn.", "limits": "There is no silicon channel, gate metal or fixed charge, and the layer was put at the interface by hand. The potentials have no explicit long-range electrostatics. PET-MAD's energies favour large dipoles more than r²SCAN's do, so it probably exaggerates differences between layers. The slab's free faces can set its gap. The melt's height is fixed by an assumed volume for each oxide, which the added thickness mostly repeats.", "note": "This is one small glass. Its step scatters from glass to glass by 0.6 to 1.2 V, depending on the layer, so only the mean of many is a prediction. A state's shares are as our DFT code divides it among the atoms, and another division would give other shares.", "caution": "Some of these results are doubtful; see the notes after them.", "zero_of_the_shifts": "The blank only adds HfO₂ to HfO₂, which should shift nothing, yet its vacuum step lies 0.26 ± 0.05 V from that of the stack with no layer, for an unknown cause. So the zero of these shifts is unsure by about that much, and those from the blank were mostly more negative than the measured ones. This layer's mean shift is negative from the blank and positive from the stack with no layer, so the calculation doesn't show which way it moves a threshold.", "threshold_shift_of_all_cells_V": {"mean": -0.231, "standard_error": 0.069, "cells": 121, "mean_from_the_stack_with_no_layer": 0.03}, "r2SCAN": {"vacuum_step_hafnia_less_silica_eV": -1.715, "slab_gap_eV": 2.867, "highest_filled_state_shares": {"O": 0.96, "Si": 0.03, "Hf": 0.0, "Dy": 0.01, "Sn": 0.01}, "lowest_empty_state_shares": {"O": 0.56, "Si": 0.04, "Hf": 0.02, "Dy": 0.02, "Sn": 0.36}, "threshold_shift_V": 0.097, "largest_force_left_eV_per_angstrom": 0.071, "dopants": {"Dy": {"effective_coordination_number": 5.28, "oxygen_bond_angstrom": 2.244, "share_of_its_oxygens_on_Si": 0.37, "share_of_its_oxygens_on_Hf": 0.47}, "Sn": {"effective_coordination_number": 5.08, "oxygen_bond_angstrom": 2.045, "share_of_its_oxygens_on_Si": 0.25, "share_of_its_oxygens_on_Hf": 0.75}}, "Si_O_Si_bridges": 42, "oxygens_on_one_Si": 12, "O_O_bonds": 0}, "structure_from_the_learned_potentials": {"cell_angstrom": [10.5, 10.5, 29.0], "elements": "O O O O Si O Si O O O O O Si O O Si Si Si O Si Si O O O Si O Si O O Si O O O Si O O O O O Si Si O O Si O O O O O Si Si O O O O O O Si Si O Si O O O Si Si O O Si O O Si O O Hf Hf O O O O O O O O O Hf Hf O Hf O Hf Hf Hf Hf O O Hf O Hf O O O O O O O O Hf Hf O Hf Hf Hf O O O Hf O O O O O O Hf O Hf O O O O O O Hf Hf O O O Hf O O O O Hf Hf O O O Dy Sn O Dy O O Sn O O Sn Dy O O Sn O O Dy O O", "tags": "1011000011011110101110010000111011011111000100010111010000001110010100101121121211222112121112222122121112122222112222212112111112122121111222121111111111111111111111", "positions_angstrom": [[5.435, 7.628, 10.368], [8.443, 6.073, 7.896], [5.298, 0.034, 11.636], [3.293, 5.757, 15.863], [9.724, 2.888, 8.378], [2.887, 0.908, 8.082], [4.263, 3.494, 7.05], [10.034, 6.24, 5.886], [0.745, 9.195, 10.217], [9.514, 5.78, 13.32], [4.219, 4.968, 6.383], [9.235, 6.054, 10.702], [3.646, 1.739, 9.251], [5.208, 5.025, 9.802], [10.154, 3.601, 11.734], [7.697, 0.242, 5.908], [3.939, 10.399, 12.61], [8.454, 5.959, 6.263], [8.636, 1.426, 12.281], [2.611, 5.824, 12.232], [10.192, 5.855, 14.827], [3.634, 6.554, 8.245], [2.22, 6.694, 6.081], [0.605, 1.152, 11.366], [1.938, 1.7, 6.996], [7.77, 4.581, 5.673], [6.352, 8.117, 6.167], [4.83, 7.526, 6.023], [7.574, 4.364, 9.748], [5.989, 0.802, 10.334], [6.284, 2.364, 10.549], [3.028, 2.708, 6.294], [8.903, 8.732, 9.009], [8.768, 5.329, 9.306], [8.655, 2.882, 7.19], [9.291, 1.995, 9.682], [6.169, 4.378, 12.144], [0.106, 9.541, 12.841], [3.145, 1.925, 10.75], [9.673, 2.047, 11.266], [7.491, 9.409, 8.55], [9.236, 10.458, 5.464], [0.541, 7.594, 7.981], [0.968, 10.008, 11.608], [6.641, 9.567, 5.435], [3.904, 3.24, 8.642], [10.012, 4.357, 9.012], [7.029, 10.087, 9.977], [6.643, 8.289, 7.75], [4.413, 6.423, 9.756], [6.245, 4.022, 10.612], [0.541, 1.692, 14.248], [7.672, 0.173, 7.542], [3.136, 4.368, 12.727], [0.144, 10.117, 7.749], [0.609, 8.67, 5.58], [5.844, 3.1, 6.879], [0.024, 8.908, 8.829], [0.727, 7.261, 6.381], [7.322, 1.73, 5.355], [10.054, 5.257, 11.874], [1.063, 5.784, 11.897], [3.257, 6.402, 10.885], [1.306, 0.767, 5.824], [0.179, 10.134, 6.118], [2.59, 7.035, 15.087], [0.671, 2.4, 7.797], [8.819, 6.229, 15.664], [3.73, 6.478, 6.647], [7.495, 7.1, 5.621], [4.964, 0.783, 9.128], [7.357, 3.101, 6.262], [3.625, 1.102, 13.594], [2.079, 1.991, 19.433], [7.207, 7.059, 23.217], [0.836, 3.535, 19.566], [10.076, 8.784, 19.87], [8.355, 1.81, 23.644], [2.175, 2.422, 16.689], [8.681, 3.561, 21.832], [4.789, 10.109, 17.562], [10.238, 0.029, 17.912], [3.105, 5.306, 23.642], [0.708, 3.557, 21.639], [0.668, 8.809, 23.597], [0.981, 0.029, 19.52], [6.019, 3.467, 19.344], [8.356, 8.808, 23.645], [4.996, 9.585, 15.524], [5.956, 3.562, 21.632], [0.35, 2.625, 15.944], [3.515, 1.733, 17.989], [0.91, 7.081, 19.491], [7.208, 3.56, 23.218], [3.111, 8.813, 23.641], [5.915, 8.811, 23.586], [4.547, 8.812, 22.111], [5.845, 1.781, 17.794], [9.799, 8.81, 22.122], [3.11, 1.81, 23.64], [7.222, 1.881, 19.928], [3.427, 3.56, 21.824], [8.898, 9.035, 15.776], [10.15, 3.552, 17.921], [5.969, 3.831, 15.228], [3.431, 7.06, 21.832], [2.432, 10.447, 18.09], [4.546, 1.812, 22.111], [7.21, 0.058, 23.218], [0.666, 1.811, 23.599], [9.798, 1.811, 22.124], [1.96, 3.558, 23.221], [6.034, 0.264, 19.418], [10.126, 6.961, 17.942], [8.68, 7.063, 21.826], [5.91, 5.311, 23.589], [1.96, 7.06, 23.222], [5.957, 7.058, 21.63], [0.709, 7.063, 21.638], [4.777, 5.329, 19.933], [3.43, 0.062, 21.825], [9.989, 5.31, 19.959], [8.805, 1.83, 16.008], [1.965, 0.059, 23.223], [6.394, 6.818, 13.413], [6.102, 6.889, 19.556], [6.171, 8.14, 15.817], [7.68, 7.245, 18.328], [4.624, 1.744, 19.931], [0.663, 5.314, 23.59], [2.129, 8.77, 19.953], [8.353, 5.312, 23.641], [4.544, 5.309, 22.113], [3.517, 5.531, 17.898], [5.914, 1.813, 23.585], [7.668, 10.07, 18.532], [7.278, 5.174, 19.696], [8.729, 5.384, 18.298], [4.802, 7.084, 18.034], [8.683, 0.06, 21.832], [0.709, 0.059, 21.642], [5.958, 0.059, 21.632], [9.074, 8.793, 17.812], [9.794, 5.313, 22.117], [6.229, 0.622, 15.204], [0.941, 6.902, 14.992], [4.31, 3.696, 18.029], [5.104, 5.037, 13.819], [6.087, 8.369, 12.119], [3.085, 6.776, 13.495], [9.217, 0.217, 13.994], [7.504, 3.696, 17.742], [3.197, 8.444, 15.635], [7.741, 7.706, 14.73], [2.255, 7.252, 17.949], [1.997, 5.144, 19.229], [6.792, 2.342, 16.067], [8.733, 1.665, 18.392], [10.133, 1.77, 20.039], [4.643, 9.132, 13.421], [3.504, 8.747, 18.403], [2.591, 9.916, 11.85], [5.058, 8.857, 19.926], [2.151, 2.375, 12.631], [7.675, 9.054, 13.155], [0.259, 4.417, 15.231]]}, "structure_after_r2SCAN": {"cell_angstrom": [10.5, 10.5, 29.0], "elements": "O O O O Si O Si O O O O O Si O O Si Si Si O Si Si O O O Si O Si O O Si O O O Si O O O O O Si Si O O Si O O O O O Si Si O O O O O O Si Si O Si O O O Si Si O O Si O O Si O O Hf Hf O O O O O O O O O Hf Hf O Hf O Hf Hf Hf Hf O O Hf O Hf O O O O O O O O Hf Hf O Hf Hf Hf O O O Hf O O O O O O Hf O Hf O O O O O O Hf Hf O O O Hf O O O O Hf Hf O O O Dy Sn O Dy O O Sn O O Sn Dy O O Sn O O Dy O O", "tags": "1011000011011110101110010000111011011111000100010111010000001110010100101121121211222112121112222122121112122222112222212112111112122121111222121111111111111111111111", "positions_angstrom": [[5.344, 7.65, 10.237], [8.443, 6.073, 7.896], [5.249, 0.018, 11.572], [3.23, 5.602, 15.576], [9.724, 2.888, 8.378], [2.887, 0.908, 8.082], [4.263, 3.494, 7.05], [10.034, 6.24, 5.886], [0.781, 9.202, 10.184], [9.4, 5.944, 13.215], [4.219, 4.968, 6.383], [9.096, 6.091, 10.647], [3.664, 1.727, 9.233], [5.258, 5.034, 9.681], [9.934, 3.634, 11.733], [7.697, 0.242, 5.908], [3.908, 10.365, 12.54], [8.454, 5.959, 6.263], [8.517, 1.378, 12.19], [2.474, 5.767, 12.122], [10.108, 5.768, 14.712], [3.634, 6.554, 8.245], [2.22, 6.694, 6.081], [0.533, 1.182, 11.324], [1.938, 1.7, 6.996], [7.77, 4.581, 5.673], [6.352, 8.117, 6.167], [4.83, 7.526, 6.023], [7.577, 4.287, 9.693], [5.977, 0.783, 10.294], [6.282, 2.334, 10.485], [3.028, 2.708, 6.294], [8.905, 8.743, 9.02], [8.734, 5.299, 9.271], [8.655, 2.882, 7.19], [9.257, 1.989, 9.652], [6.036, 4.313, 12.046], [-0.005, 9.479, 12.737], [3.189, 1.877, 10.743], [9.581, 2.058, 11.245], [7.491, 9.409, 8.55], [9.236, 10.458, 5.464], [0.541, 7.594, 7.981], [0.879, 10.035, 11.57], [6.641, 9.567, 5.435], [3.904, 3.24, 8.642], [10.012, 4.357, 9.012], [7.003, 10.041, 9.983], [6.643, 8.289, 7.75], [4.396, 6.387, 9.701], [6.22, 3.986, 10.523], [0.473, 1.527, 14.033], [7.672, 0.173, 7.542], [2.968, 4.318, 12.663], [0.144, 10.117, 7.749], [0.609, 8.67, 5.58], [5.844, 3.1, 6.879], [0.024, 8.908, 8.829], [0.727, 7.261, 6.381], [7.322, 1.73, 5.355], [9.92, 5.284, 11.797], [0.94, 5.757, 11.725], [3.257, 6.287, 10.837], [1.306, 0.767, 5.824], [0.179, 10.134, 6.118], [2.475, 6.924, 14.96], [0.671, 2.4, 7.797], [8.678, 5.937, 15.54], [3.73, 6.478, 6.647], [7.495, 7.1, 5.621], [4.978, 0.766, 9.067], [7.357, 3.101, 6.262], [3.675, 1.006, 13.625], [1.872, 1.798, 19.062], [6.961, 6.891, 22.797], [0.624, 3.354, 19.172], [9.857, 8.628, 19.48], [8.109, 1.641, 23.225], [1.988, 2.401, 16.413], [8.435, 3.392, 21.412], [4.619, 9.991, 17.224], [10.046, -0.119, 17.524], [2.858, 5.137, 23.222], [0.461, 3.388, 21.219], [0.422, 8.64, 23.178], [0.798, -0.123, 19.103], [5.849, 3.288, 18.947], [8.11, 8.639, 23.225], [5.027, 9.474, 15.258], [5.71, 3.393, 21.212], [0.183, 2.549, 15.644], [3.33, 1.564, 17.625], [0.723, 6.882, 19.105], [6.961, 3.391, 22.798], [2.864, 8.644, 23.221], [5.668, 8.642, 23.166], [4.3, 8.643, 21.692], [5.705, 1.607, 17.4], [9.552, 8.641, 21.703], [2.864, 1.641, 23.221], [7.012, 1.712, 19.555], [3.18, 3.391, 21.404], [8.85, 8.774, 15.457], [9.949, 3.431, 17.525], [5.742, 3.654, 14.937], [3.185, 6.892, 21.412], [2.228, 10.3, 17.626], [4.3, 1.643, 21.691], [6.964, -0.11, 22.798], [0.42, 1.642, 23.18], [9.552, 1.642, 21.704], [1.714, 3.39, 22.802], [5.822, 0.074, 19.034], [9.952, 6.804, 17.585], [8.433, 6.894, 21.407], [5.664, 5.142, 23.169], [1.714, 6.891, 22.802], [5.711, 6.89, 21.21], [0.463, 6.894, 21.218], [4.54, 5.193, 19.517], [3.184, -0.106, 21.405], [9.765, 5.129, 19.553], [8.679, 1.722, 15.654], [1.719, -0.109, 22.803], [6.315, 6.714, 13.148], [5.888, 6.759, 19.15], [6.147, 7.995, 15.53], [7.504, 7.117, 17.997], [4.409, 1.56, 19.517], [0.416, 5.145, 23.17], [1.916, 8.605, 19.45], [8.106, 5.144, 23.221], [4.298, 5.141, 21.694], [3.362, 5.324, 17.644], [5.668, 1.644, 23.165], [7.468, 9.918, 18.145], [7.036, 5.018, 19.259], [8.518, 5.237, 17.882], [4.621, 6.919, 17.623], [8.437, -0.109, 21.412], [0.462, -0.11, 21.222], [5.712, -0.11, 21.212], [8.896, 8.628, 17.512], [9.548, 5.144, 21.697], [6.357, 0.404, 14.871], [0.824, 6.818, 14.955], [4.156, 3.498, 17.66], [4.928, 5.023, 13.681], [6.05, 8.337, 11.933], [2.883, 6.78, 13.349], [9.03, 0.095, 13.861], [7.328, 3.513, 17.348], [3.136, 8.319, 15.539], [7.707, 7.477, 14.427], [2.059, 6.988, 17.56], [1.802, 4.957, 18.931], [6.66, 2.206, 15.706], [8.513, 1.484, 18.009], [9.916, 1.614, 19.625], [4.555, 9.002, 13.237], [3.266, 8.564, 17.842], [2.492, 10.014, 11.865], [4.821, 8.686, 19.505], [2.153, 2.256, 12.623], [7.646, 8.924, 12.923], [0.217, 4.3, 14.803]]}, "notes_on_the_results": {"known_limit": "Where our DFT code holds a lanthanide's 4f shell in the core, it uses pslibrary's PAW files with an added f projector. That projector was set by agreement with VASP, so a repeat in VASP isn't wholly independent. "}, "run_times": ["melt and quench of 2 cells with the learned potential PET-MAD, 64 runs (166 atoms): 2,540 to 7,335 s each on 4 vCPUs (AMD EPYC, Intel Xeon).", "r²SCAN relaxation in our DFT code, 127 runs (166 atoms): 110 to 2,167 s each on 16 vCPUs (AMD EPYC, Intel Xeon).", "HSE06 single point in our DFT code, 3 runs (166 atoms): 571 to 743 s each on 16 vCPUs (AMD EPYC)."]}